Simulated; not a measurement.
{"formula": "KSnSb", "space_group": "P6_3mc", "property": "band gap under pressure", "method": {"name": "r²SCAN+rVV10, from cells of slightly less and more volume with the shape and atoms relaxed, at 0 K", "program": "dft", "known_error": "In our tests of r²SCAN on nine mostly stiff crystals without moments, the gap's dE/d ln V was on average 1.0 eV from the measured one and its dE/dP 7 meV per GPa, though a soft crystal's error per GPa can be many times that."}, "notes": ["The slopes leave out spin–orbit coupling, which can change them.", "The remaining notes are on the crystal's structure and ground state.", "Without spin–orbit coupling, a narrow gap in r²SCAN+rVV10 of a compound of Sb, Te, Hg or Tl can be too wide as well as too narrow.", "With spin–orbit coupling a gap in r²SCAN+rVV10 is usually too narrow, so it needn't be nearer the real one than the gap without."], "structure": {"cell": {"a": 4.381, "c": 12.975}, "sites": [["K", "2b", "1/3", "2/3", 0], ["Sn", "2a", 0, 0, 0.2009], ["Sb", "2b", "1/3", "2/3", 0.3106]], "relaxed_in": "r²SCAN+rVV10", "starting_structure": "a measured one from the Crystallography Open Database"}, "values": {"gap_slope_with_pressure_meV_per_GPa": null, "gap_slope_with_log_volume_eV": null, "least_direct_gap_slope_with_log_volume_eV": -2.45, "hydrostatic_bulk_modulus_GPa": 25.2}, "ground_state": {"method": "r²SCAN+rVV10", "program": "dft", "energy_above_hull_meV_per_atom": 0, "band_gap_eV": 0.58, "band_gap_with_spin_orbit_eV": 0.46, "magnetic_order": "none"}, "notes_on_the_results": {"notes": ["With 2% less and more volume (steps of 0.02 in ln V), and the shape and atoms relaxed, the pressure changes by +0.53 and −0.48 GPa, which is a bulk modulus of 25.2 GPa. Each 1% of volume changes a by 0.26% and c by 0.49%.", "The r²SCAN+rVV10 gap changes by −7 meV when squeezed and by −24 meV when stretched. Those make no single slope, as the bottom of the conduction bands moves to another k-point when stretched. The squeezed side alone gives a dE/d ln V of 0.33 eV and the stretched side −1.20, and neither counts as a result.", "The least direct gap changes by +51 meV when squeezed and by −47 meV when stretched, so its dE/d ln V is −2.45 eV and its dE/dP is 97.1 meV per GPa."]}, "run_times": {"this_property": ["r²SCAN+rVV10 relaxation in a fixed cell, 5 runs (6 atoms, 243 k-points): from 10 s (1 step) to 21 s (4 steps) on 4 vCPUs (AMD EPYC), summing to 70 s.", "r²SCAN+rVV10 single point with band energies, 3 runs (6 atoms, 147 k-points): from 10 s (bands at 42 k-points) to 12 s (bands at 43 k-points) on 4 vCPUs (AMD EPYC), summing to 33 s.", "Together these used 6.9 vCPU-minutes."]}}